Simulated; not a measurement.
{"formula": "NaLiSnSe2", "space_group": "C2/m", "property": "electric field gradients and quadrupole couplings", "method": {"name": "r²SCAN+rVV10", "program": "dft", "known_error": "In our tests on 74 crystals, 83 quadrupole couplings of various elements lay typically 10% from the measured ones, and within 25% four times in five, though small ones can be far off."}, "notes": ["The gradients are for atoms at rest. Vzz is the tensor's principal value of largest size. A coupling is the size of eQVzz/h, for the isotope's tabulated quadrupole moment Q (Stone, IAEA, INDC(NDS)-0833, 2021). A site's number counts its element's sites in the structure's order.", "Spin–orbit coupling is left out, which can move the gradients at and beside Sn. In our tests it moved some heavy elements' by next to nothing, and Bi's in Bi₂Se₃ by over half.", "The remaining notes are on the crystal's structure and ground state.", "The gap in r²SCAN+rVV10 is typically 20 to 30% too narrow, by our tests."], "values": {"sites": {"Na": {"Vzz_1e21_V_per_m2": -0.93, "asymmetry": 0.7, "Vzz_axis": "at 16° to its shortest bond (to Se)", "isotope": "23Na", "quadrupole_coupling_size_MHz": 2.34, "highest_NQR_line_MHz": 1.26}, "Li": {"Vzz_1e21_V_per_m2": 0.04, "asymmetry": 0.29, "isotope": "7Li", "quadrupole_coupling_size_MHz": 0.039, "highest_NQR_line_MHz": 0.02}, "Sn": {"Vzz_1e21_V_per_m2": -14.7, "asymmetry": 0.16}, "Se1": {"Vzz_1e21_V_per_m2": -18.9, "asymmetry": 0.31}, "Se2": {"Vzz_1e21_V_per_m2": 20.4, "asymmetry": 0.01}}}, "structure": {"cell": {"a": 15.274, "b": 4.082, "c": 8.294, "beta": 99.34}, "sites": [["Na", "4i", 0.18, 0, 0.2837], ["Li", "4i", 0.198, 0, 0.9181], ["Sn", "4i", 0.4492, 0, 0.2881], ["Se", "4i", 0.154, 0, 0.6162], ["Se", "4i", 0.3665, 0, 0.9755]], "relaxed_in": "r²SCAN+rVV10", "starting_structure": "a calculated one from the Alexandria database"}, "ground_state": {"method": "r²SCAN+rVV10", "program": "dft", "energy_above_hull_meV_per_atom": 67, "magnetic_order": "none"}, "run_times": {"this_property": ["r²SCAN+rVV10 single point with electric field gradients (10 atoms, 162 k-points): 12 s on 16 vCPUs (Intel Xeon)."]}}